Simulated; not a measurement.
{"formula": "Ca5Ga2N4", "space_group": "Cmce", "property": "surface energy and work function", "of": {"face": "(0 0 1)", "termination": "half a plane of Ca, with CaN at 1.15 Å beneath it as cut"}, "method": {"name": "r²SCAN on a slab", "program": "dft", "known_error": "In our r²SCAN tests on four faces of Fe and Ni, work functions were 0.25 to 1.0 eV too low, and Fe's mean surface energy matched measurement; other magnets' are untested."}, "notes": ["The slab was started in the crystal's magnetic order, and no other was tried at the face.", "The surface stress is rough: in our test on one face of a metal, it went from 0.8 to 1.9 N/m with the mesh and the thickness.", "The cut leaves half of one plane on each side, and a face that ends in a whole plane can have very different values.", "The cut breaks 14.9 Ca–N (2.41 to 2.45 Å) bonds per nm², for the two new faces together.", "The slab is bare and stoichiometric. A learned potential (PET-OMat) chose its cut and starting positions, from which r²SCAN relaxed it. A reconstruction may have been missed, and no other thickness was tried.", "The remaining notes are on the crystal's structure and ground state.", "r²SCAN can give a metal moments that are too large, or that the real one lacks, and can choose the wrong order."], "caution": "The crystal's structure or ground state is in some doubt; see the notes after the results.", "values": {"surface_energy_J_per_m2": 0.99, "work_function_eV": 2.46, "tensile_surface_stress_averaged_over_directions_N_per_m": 0.2, "outer_atoms_move_out_from_slab_middle_A": {"Ca": -0.05}}, "structure": {"cell": {"a": 4.845, "b": 11.107, "c": 14.264}, "sites": [["Ca", "4a", 0, 0, 0], ["Ca", "8f", 0, 0.1157, 0.3267], ["Ca", "8f", 0, 0.2283, 0.5802], ["Ga", "8f", 0, 0.0929, 0.808], ["N", "8f", 0, 0.0794, 0.1572], ["N", "8f", 0, 0.1943, 0.9191]], "relaxed_in": "r²SCAN", "starting_structure": "a calculated one from the Materials Project", "slab": {"atoms": 44, "thickness_A": 14.3, "surface_cell": {"a": 4.84, "b": 11.11, "gamma": 90.0}}}, "ground_state": {"method": "r²SCAN", "program": "dft", "energy_above_hull_meV_per_atom": 0, "magnetic_order": "ferromagnetic", "kind_of_order_is_decided_in_this_method": false}, "notes_on_the_results": {"notes": ["Another cut of this face gives 1.0 J/m².", "The remaining notes are on the crystal's structure and ground state.", "The magnetic order is undecided, since no order with opposed spins was tried."]}, "run_times": {"this_property": ["The learned potential PET-OMat, first guess at the structure, which DFT may not use (22 atoms): 12 s on 4 vCPUs (AMD EPYC).", "The learned potential PET-OMat, screening and relaxations of candidate slabs, 4 runs: from 52 s (at most 96 atoms, 1 face) to 5.0 min (at most 96 atoms, 12 faces) on 16 vCPUs, summing to 10 min.", "r²SCAN relaxation in a fixed cell, 5 runs (spin-polarised, cell with vacuum): from 96 s (22 atoms, 64 k-points, 5 steps) to 7.9 min (110 atoms, 12 k-points, 5 steps) on 16 vCPUs (AMD EPYC), summing to 25 min.", "r²SCAN single point, 9 runs (spin-polarised): from 77 s (22 atoms, 576 k-points) to 5.5 min (44 atoms, 48 k-points, cell with vacuum) on 16 vCPUs, summing to 31 min.", "Together these used 18 vCPU-hours.", "These runs were for 5 cuts of its faces together."]}}